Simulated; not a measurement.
{"material": "amorphous SiO₂/largely crystalline HfO₂ with an oxide layer of 50% Al and 50% Tc", "family": "dipole layers between amorphous silica and largely crystalline hafnia", "design": {"dopant": "Tc", "codopant": "Al", "share": 50}, "added_cations_1e14_per_cm2": {"Al": 3.63, "Tc": 3.63}, "method": "Learned potentials made this structure. NEP89 quenched the two films, and PET-MAD relaxed them, and then, with every mass set to 25 u, melted the middle of the stack at 5000 K, held it at 3200 K for 4.5 ps, cooled it to 1400 K in 9 ps and then to 100 K, and relaxed it. r²SCAN at 500 eV (PAW, Γ point, dipole correction) then relaxed it for up to 12 steps, towards 0.12 eV/Å. Atoms tagged 0 stayed where the potentials put them, and those tagged 2 moved as one body. The undoped stacks' and crystalline oxides' values were calculated beforehand in the DFT code, with the same PAW files. A threshold shift is the vacuum step of a blank, which is the same stack with a layer of HfO₂, less this stack's. In trials with Tc alone, no chain of bonds joined the silica to the hafnia in 8 of 11 cells. The shift of such a cell is that of two separate faces with the oxide between them, and not of a bonded gate stack.", "check_against_measurements": "This method missed its check: for six elements, differences between mean shifts were 0.32 V off, where 0.25 was allowed and predicting no change gives 0.44. That supports a large change's direction, and not its size. The other quantities are unchecked. Measured with Al alone, in other stacks: +40 mV for each 10¹⁴/cm² (Suarez-Segovia et al., IEEE Electron Device Letters), and +0.12 V for 0.56 nm of its oxide (Zheng et al., IEEE Transactions on Electron Devices, 2022). No measured shift was compared for Tc.", "limits": "There is no silicon channel, gate metal or fixed charge, and the layer was put at the interface by hand. The potentials have no explicit long-range electrostatics. PET-MAD's energies favour large dipoles more than r²SCAN's do, so it probably exaggerates differences between layers. The slab's free faces can set its gap. The melt's height is fixed by an assumed volume for each oxide, which the added thickness mostly repeats.", "note": "This is one small glass. Its step scatters from glass to glass by 0.6 to 1.2 V, depending on the layer, so only the mean of many is a prediction. A state's shares are as the DFT code divides it among the atoms, and another division would give other shares.", "zero_of_the_shifts": "The blank only adds HfO₂ to HfO₂, which should shift nothing, yet its vacuum step lies 0.26 ± 0.05 V from that of the stack with no layer, for an unknown cause. So the zero of these shifts is unsure by about that much, and those from the blank were mostly more negative than the measured ones.", "r2SCAN": {"vacuum_step_hafnia_less_silica_eV": -2.729, "slab_gap_eV": 0.207, "highest_filled_state_shares": {"Si": 0.03, "O": 0.95, "Hf": 0.0, "Al": 0.01, "Tc": 0.0}, "lowest_empty_state_shares": {"Si": 0.0, "O": 0.47, "Hf": 0.03, "Al": 0.0, "Tc": 0.49}, "threshold_shift_V": 0.888, "largest_force_left_eV_per_angstrom": 0.116, "dopants": {"Al": {"effective_coordination_number": 4.13, "oxygen_bond_angstrom": 1.762, "share_of_its_oxygens_on_Si": 0.33, "share_of_its_oxygens_on_Hf": 0.47}, "Tc": {"effective_coordination_number": 4.04, "oxygen_bond_angstrom": 1.747, "share_of_its_oxygens_on_Si": 0.06, "share_of_its_oxygens_on_Hf": 0.56}}, "Si_O_Si_bridges": 43, "oxygens_on_one_Si": 10, "O_O_bonds": 0}, "structure_from_the_learned_potentials": {"cell_angstrom": [10.5, 10.5, 31.0], "elements": "Si O O O O Si Si O O O Si O Si O O Si Si O Si Si O O O O O O O Si O O Si O O O O O O O Si O Si Si O O Si O Si O O O O Si O O O O Si O O O Si O O Si O O Si O O Si Si Si O O O O Hf O O Hf Hf O O O O O Hf O O O O O Hf O O O Hf O O O O O O Hf O O Hf Hf Hf O O O O O Hf O O Hf Hf Hf O O Hf O O Hf O O O O Hf Hf O O Hf O Hf O Hf Hf O Hf Hf O O O Al Tc O O O O O O O Al Tc O Tc O Al O O O Al O O O O Tc O O", "tags": "1111101001001000110101010100110100111100100110101001001000011110010110111121112112111211121211222122111121221212211111122222212121221122221222221111111111111111111111111111", "positions_angstrom": [[8.813, 4.801, 11.798], [5.305, 8.757, 13.738], [2.068, 8.717, 11.794], [7.197, 9.711, 12.198], [0.007, 9.106, 18.619], [1.683, 9.349, 6.176], [9.107, 7.005, 9.799], [3.358, 4.165, 8.772], [4.925, 0.256, 5.934], [9.281, 6.193, 11.148], [9.61, 0.079, 6.361], [5.833, 0.377, 8.401], [2.838, 2.242, 12.975], [0.012, 7.313, 9.053], [5.95, 8.423, 5.605], [5.747, 9.278, 8.671], [7.807, 2.396, 10.278], [2.098, 3.631, 12.651], [7.364, 8.308, 6.449], [4.812, 1.624, 11.126], [2.105, 6.207, 8.02], [10.22, 4.04, 12.017], [8.967, 1.576, 6.183], [0.69, 0.701, 15.846], [4.511, 8.769, 7.725], [5.768, 8.804, 10.175], [7.072, 8.589, 8.032], [4.584, 9.181, 6.131], [8.668, 1.508, 11.374], [2.167, 0.906, 12.297], [1.116, 0.447, 8.482], [3.559, 4.192, 15.691], [8.209, 4.13, 6.873], [3.106, 8.949, 5.453], [8.382, 8.365, 10.274], [4.939, 2.016, 16.441], [6.244, 2.054, 10.512], [4.828, 0.126, 11.743], [8.014, 2.541, 7.105], [8.266, 6.064, 8.773], [7.037, 8.444, 11.169], [0.682, 6.831, 7.648], [0.907, 7.991, 6.57], [10.347, 10.185, 12.276], [5.766, 10.065, 12.967], [1.533, 2.036, 8.466], [9.355, 0.899, 12.707], [8.243, 2.182, 8.677], [1.509, 4.711, 10.212], [2.145, 10.183, 7.488], [6.48, 2.259, 6.697], [1.36, 10.168, 11.603], [10.131, 0.107, 7.918], [10.202, 5.732, 6.992], [8.105, 4.997, 13.181], [7.892, 6.78, 6.28], [8.597, 5.654, 7.223], [3.987, 2.076, 7.506], [8.492, 9.428, 6.041], [8.546, 9.592, 20.096], [1.182, 4.651, 11.802], [3.194, 6.679, 10.313], [7.996, 3.939, 10.683], [5.31, 1.259, 7.138], [0.48, 10.253, 5.482], [3.65, 1.803, 10.004], [3.064, 2.584, 8.705], [1.211, 10.423, 10.004], [3.763, 6.822, 12.809], [2.675, 5.5, 9.34], [2.6, 7.161, 11.806], [3.472, 2.623, 15.941], [10.198, 1.116, 19.501], [2.932, 1.947, 14.573], [1.94, 9.308, 23.733], [8.97, 2.982, 20.944], [6.862, 9.751, 19.144], [3.721, 5.282, 21.819], [8.938, 9.308, 23.731], [3.568, 9.304, 20.27], [1.957, 6.645, 21.435], [3.69, 8.982, 25.546], [3.787, 9.842, 15.928], [3.41, 7.069, 15.716], [8.488, 4.893, 19.283], [1.936, 1.335, 23.531], [8.829, 2.829, 18.768], [0.351, 5.36, 21.85], [3.696, 7.76, 21.607], [5.439, 4.056, 23.732], [5.309, 5.524, 19.82], [8.94, 4.06, 23.735], [5.45, 6.728, 21.418], [3.565, 8.456, 18.331], [3.689, 1.289, 25.486], [0.188, 6.541, 25.496], [3.691, 10.421, 24.015], [1.548, 8.433, 20.611], [7.189, 6.54, 25.491], [1.94, 4.06, 23.73], [2.148, 0.22, 19.607], [7.061, 0.253, 21.926], [7.361, 1.383, 19.62], [5.618, 2.022, 18.389], [0.192, 3.73, 25.545], [6.591, 0.368, 17.426], [5.439, 7.836, 25.122], [0.188, 10.423, 24.016], [6.863, 1.481, 15.497], [7.188, 3.73, 25.547], [5.031, 0.294, 19.59], [0.188, 8.984, 25.545], [8.937, 1.336, 23.535], [3.849, 0.065, 21.862], [1.505, 2.091, 18.88], [6.968, 3.412, 17.928], [0.141, 3.408, 18.389], [8.876, 0.911, 21.248], [8.955, 4.984, 21.21], [8.938, 7.836, 25.122], [8.94, 6.587, 23.537], [3.69, 6.54, 25.494], [5.438, 2.584, 25.121], [5.437, 1.335, 23.535], [0.189, 1.29, 25.488], [5.382, 1.248, 21.464], [7.187, 8.981, 25.546], [6.883, 3.279, 14.973], [5.437, 6.583, 23.538], [0.04, 10.457, 21.81], [8.939, 2.585, 25.121], [1.938, 7.837, 25.125], [5.133, 2.884, 20.39], [7.157, 5.532, 21.879], [0.189, 5.175, 24.022], [5.44, 9.306, 23.729], [3.69, 5.174, 24.02], [7.19, 1.289, 25.492], [7.073, 5.519, 17.771], [7.19, 5.172, 24.02], [1.938, 6.587, 23.54], [1.939, 2.585, 25.117], [7.19, 10.423, 24.018], [3.689, 3.731, 25.545], [5.903, 0.744, 14.025], [6.612, 7.111, 11.933], [0.636, 9.987, 20.192], [3.054, 8.518, 16.63], [5.734, 8.393, 20.257], [2.546, 2.157, 17.227], [1.366, 6.197, 12.266], [4.326, 2.532, 12.374], [7.972, 5.543, 16.129], [2.532, 5.732, 19.604], [4.143, 3.812, 18.331], [7.247, 4.935, 14.634], [3.757, 4.45, 19.875], [0.292, 3.37, 15.596], [9.454, 7.754, 18.847], [5.326, 5.893, 17.168], [4.484, 5.626, 15.678], [2.5, 3.176, 20.287], [8.568, 0.831, 14.203], [10.426, 1.971, 13.455], [5.4, 7.113, 13.183], [8.806, 1.867, 16.572], [7.73, 7.816, 18.268], [10.14, 6.646, 17.807], [1.4, 8.73, 16.537], [10.143, 1.869, 15.274], [9.52, 7.05, 20.418], [5.716, 5.872, 14.429]]}, "structure_after_r2SCAN": {"cell_angstrom": [10.5, 10.5, 31.0], "elements": "Si O O O O Si Si O O O Si O Si O O Si Si O Si Si O O O O O O O Si O O Si O O O O O O O Si O Si Si O O Si O Si O O O O Si O O O O Si O O O Si O O Si O O Si O O Si Si Si O O O O Hf O O Hf Hf O O O O O Hf O O O O O Hf O O O Hf O O O O O O Hf O O Hf Hf Hf O O O O O Hf O O Hf Hf Hf O O Hf O O Hf O O O O Hf Hf O O Hf O Hf O Hf Hf O Hf Hf O O O Al Tc O O O O O O O Al Tc O Tc O Al O O O Al O O O O Tc O O", "tags": "1111101001001000110101010100110100111100100110101001001000011110010110111121112112111211121211222122111121221212211111122222212121221122221222221111111111111111111111111111", "positions_angstrom": [[8.837, 4.822, 11.768], [5.322, 8.79, 13.726], [2.083, 8.724, 11.8], [7.216, 9.732, 12.186], [0.092, 9.285, 18.533], [1.683, 9.349, 6.176], [9.107, 7.014, 9.781], [3.358, 4.165, 8.772], [4.925, 0.256, 5.934], [9.321, 6.207, 11.129], [9.61, 0.079, 6.361], [5.833, 0.377, 8.401], [2.863, 2.268, 12.933], [0.012, 7.313, 9.053], [5.95, 8.423, 5.605], [5.747, 9.278, 8.671], [7.828, 2.408, 10.263], [2.125, 3.649, 12.598], [7.364, 8.308, 6.449], [4.835, 1.637, 11.112], [2.105, 6.207, 8.02], [10.229, 4.041, 12.018], [8.967, 1.576, 6.183], [0.708, 0.91, 15.95], [4.511, 8.769, 7.725], [5.771, 8.816, 10.183], [7.072, 8.589, 8.032], [4.584, 9.181, 6.131], [8.724, 1.545, 11.365], [2.198, 0.911, 12.306], [1.116, 0.447, 8.482], [3.556, 4.33, 15.666], [8.209, 4.13, 6.873], [3.106, 8.949, 5.453], [8.403, 8.381, 10.27], [4.984, 2.169, 16.352], [6.279, 2.044, 10.532], [4.833, 0.142, 11.736], [8.014, 2.541, 7.105], [8.266, 6.064, 8.773], [7.056, 8.467, 11.148], [0.682, 6.831, 7.648], [0.907, 7.991, 6.57], [10.383, 10.2, 12.295], [5.785, 10.092, 12.944], [1.533, 2.036, 8.466], [9.417, 0.938, 12.684], [8.243, 2.182, 8.677], [1.483, 4.73, 10.192], [2.145, 10.183, 7.488], [6.48, 2.259, 6.697], [1.391, 10.177, 11.597], [10.131, 0.107, 7.918], [10.202, 5.732, 6.992], [8.15, 5.062, 13.155], [7.892, 6.78, 6.28], [8.597, 5.654, 7.223], [3.987, 2.076, 7.506], [8.492, 9.428, 6.041], [8.593, 9.743, 19.931], [1.181, 4.668, 11.78], [3.203, 6.659, 10.334], [7.999, 3.95, 10.685], [5.31, 1.259, 7.138], [0.48, 10.253, 5.482], [3.661, 1.824, 10.015], [3.064, 2.584, 8.705], [1.22, 10.434, 10.011], [3.759, 6.854, 12.83], [2.675, 5.5, 9.34], [2.601, 7.166, 11.806], [3.507, 2.75, 15.874], [10.202, 1.298, 19.413], [2.935, 2.044, 14.55], [1.965, 9.508, 23.608], [8.998, 3.174, 20.852], [6.868, 9.928, 19.034], [3.76, 5.459, 21.679], [8.964, 9.508, 23.606], [3.579, 9.506, 20.158], [1.975, 6.847, 21.331], [3.715, 9.182, 25.421], [3.657, 10.009, 15.726], [3.409, 7.216, 15.658], [8.532, 5.069, 19.174], [1.961, 1.535, 23.406], [8.84, 3.008, 18.633], [0.378, 5.558, 21.72], [3.721, 7.941, 21.482], [5.464, 4.256, 23.607], [5.34, 5.711, 19.683], [8.965, 4.26, 23.61], [5.472, 6.913, 21.304], [3.499, 8.707, 18.188], [3.714, 1.489, 25.361], [0.213, 6.741, 25.371], [3.716, 10.621, 23.89], [1.562, 8.633, 20.556], [7.215, 6.74, 25.366], [1.966, 4.26, 23.605], [2.16, 0.413, 19.544], [7.086, 0.43, 21.791], [7.373, 1.576, 19.531], [5.628, 2.214, 18.279], [0.217, 3.93, 25.42], [6.626, 0.537, 17.342], [5.464, 8.036, 24.997], [0.213, 10.623, 23.891], [6.915, 1.581, 15.417], [7.213, 3.93, 25.422], [5.051, 0.48, 19.489], [0.214, 9.184, 25.42], [8.962, 1.536, 23.41], [3.893, 0.256, 21.748], [1.504, 2.259, 18.782], [6.97, 3.613, 17.859], [0.163, 3.578, 18.273], [8.902, 1.127, 21.137], [8.981, 5.175, 21.087], [8.964, 8.036, 24.997], [8.966, 6.787, 23.412], [3.716, 6.74, 25.369], [5.464, 2.784, 24.996], [5.462, 1.535, 23.41], [0.214, 1.49, 25.363], [5.411, 1.454, 21.34], [7.212, 9.181, 25.421], [6.92, 3.377, 14.91], [5.462, 6.783, 23.413], [0.047, 10.647, 21.705], [8.964, 2.785, 24.996], [1.963, 8.037, 25.0], [5.118, 3.088, 20.265], [7.172, 5.718, 21.752], [0.215, 5.375, 23.897], [5.465, 9.506, 23.604], [3.715, 5.374, 23.895], [7.215, 1.489, 25.367], [7.102, 5.736, 17.694], [7.215, 5.372, 23.895], [1.963, 6.787, 23.416], [1.964, 2.785, 24.992], [7.216, 10.623, 23.893], [3.714, 3.931, 25.42], [5.943, 0.772, 14.004], [6.637, 7.135, 11.917], [0.644, 10.174, 20.099], [2.974, 8.692, 16.481], [5.747, 8.555, 20.139], [2.655, 2.307, 17.216], [1.372, 6.201, 12.273], [4.366, 2.545, 12.373], [7.972, 5.674, 16.054], [2.579, 5.963, 19.48], [4.19, 4.075, 18.183], [7.254, 5.028, 14.566], [3.777, 4.676, 19.718], [0.304, 3.547, 15.514], [9.425, 8.02, 18.753], [5.332, 6.068, 17.092], [4.478, 5.767, 15.607], [2.529, 3.4, 20.107], [8.628, 0.939, 14.187], [10.53, 1.977, 13.443], [5.404, 7.162, 13.128], [8.829, 2.047, 16.542], [7.679, 8.035, 18.159], [9.999, 6.893, 17.664], [1.316, 8.816, 16.354], [10.179, 2.026, 15.24], [9.525, 7.245, 20.292], [5.728, 5.944, 14.387]]}, "run_times": ["melt and quench of 2 cells with the learned potential PET-MAD, 64 runs (172 atoms): 3,551 to 6,414 s each on 4 vCPUs (AMD EPYC, Intel Xeon).", "r²SCAN relaxation, 128 runs (172 atoms): 168 to 1,793 s each on 16 vCPUs (AMD EPYC, Intel Xeon).", "HSE06 single point, 2 runs (172 atoms): 1,101 to 1,253 s each on 16 vCPUs (AMD EPYC, Intel Xeon)."]}